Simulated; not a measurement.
{"formula": "La2IrPt4Ga3", "space_group": "P-4m2", "property": "electric field gradients and quadrupole couplings", "method": {"name": "r²SCAN", "program": "dft", "known_error": "These runs use's own PAW data, which differ from the ground state's."}, "notes": ["The gradients are for atoms at rest. Vzz is the tensor's principal value of largest size. A coupling is the size of eQVzz/h, for the isotope's tabulated quadrupole moment Q (Stone, IAEA, INDC(NDS)-0833, 2021). A site's number counts its element's sites in the structure's order.", "Spin–orbit coupling is left out, which can move the gradients at and beside Ir and Pt. In our tests it moved some heavy elements' by next to nothing, and Bi's in Bi₂Se₃ by over half."], "caution": "Some of these results are doubtful; see the notes after them.", "values": {"sites": {"La": {"Vzz_1e21_V_per_m2": 3.84, "asymmetry": 0.58, "isotope": "139La", "quadrupole_coupling_size_MHz": 19.1, "highest_NQR_line_MHz": 3.96}, "Ir": {"Vzz_1e21_V_per_m2": -5.63, "asymmetry": 0.0, "Vzz_axis": "along c", "isotope": "191Ir", "quadrupole_coupling_size_MHz": 111, "highest_NQR_line_MHz": 55.6}, "Pt1": {"Vzz_1e21_V_per_m2": 0.84, "asymmetry": 0.0}, "Pt2": {"Vzz_1e21_V_per_m2": 1.88, "asymmetry": 0.0}, "Pt3": {"Vzz_1e21_V_per_m2": -12.8, "asymmetry": 0.92}, "Ga1": {"Vzz_1e21_V_per_m2": -1.99, "asymmetry": 0.0, "isotope": "69Ga", "quadrupole_coupling_size_MHz": 8.22, "highest_NQR_line_MHz": 4.11}, "Ga2": {"Vzz_1e21_V_per_m2": -5.4, "asymmetry": 0.0, "isotope": "69Ga", "quadrupole_coupling_size_MHz": 22.3, "highest_NQR_line_MHz": 11.2}}}, "structure": {"cell": {"a": 4.175, "c": 11.069}, "sites": [["La", "2g", 0, 0.5, 0.2425], ["Ir", "1a", 0, 0, 0], ["Pt", "1c", 0.5, 0.5, 0.5], ["Pt", "1d", 0, 0, 0.5], ["Pt", "2g", 0, 0.5, 0.8535], ["Ga", "1b", 0.5, 0.5, 0], ["Ga", "2g", 0, 0.5, 0.6292]], "relaxed_in": "r²SCAN", "starting_structure": "a calculated one from the Alexandria database"}, "ground_state": {"method": "r²SCAN", "program": "dft", "energy_above_hull_meV_per_atom": 113, "magnetic_order": "none"}, "notes_on_the_results": {"notes": ["By Löwdin's projections in the DFT code, Ir's d orbitals hold 8.09 electrons, and dxy + dx²−y² − (dxz + dyz)/2 − dz² is −0.04, with z along the axis of Vzz. These counts move charge from anions to cations, so they compare only between sites with like neighbours, and to about 0.03 electron. A positive imbalance makes Vzz more positive, but uneven p orbitals, which aren't counted, often outweigh it.", "The gradient at Pt1, Pt2 and Pt3 is what is left of large parts that cancel.", "The gradient at Ir is less sure than the known error says.", "At La, Pt1, Pt2, Pt3, Ga1 and Ga2, a coarser mesh of k-points may change the gradient by up to a quarter, or by 0.04 × 10²¹ V/m² where it is small.", "We haven't compared a gradient at Pt1, Pt2 and Pt3 with measurement, so the known error doesn't cover it.", "Where the asymmetry is near 1, Vzz's sign and axis say little."]}, "run_times": {"this_property": ["r²SCAN single point with electric field gradients (10 atoms, 1,960 k-points): 4.6 min on 4 vCPUs (Intel Xeon).", "r²SCAN single point with electric field gradients on a coarser k-mesh as a check (10 atoms, 968 k-points): 30 s on 4 vCPUs (AMD EPYC).", "r²SCAN single point (10 atoms, 432 k-points): 28 s on 4 vCPUs (AMD EPYC).", "Together these used 22 vCPU-minutes."]}}